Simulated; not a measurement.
{"formula": "Ni2HfGe", "space_group": "Cmcm", "property": "orbital make-up of the electronic states", "method": {"name": "r²SCAN, with Löwdin's projections of the states", "program": "our DFT code", "known_error": "In our tests on 61 crystals, our DFT code and VASP agreed within 0.05 eV on a centre and 1 point on a share nine times in ten, but another choice of orbitals often changes a share by 10 to 60% of itself, and typically moves a centre by 0.1 eV, or by 0.3 for an early metal's d and 0.7 for a metal's p."}, "notes": ["Our DFT code projects the states on free atoms' orbitals, made orthogonal by Löwdin's method, and our own script averages over energy, so counts and shares are approximate.", "A shell's centre is the mean energy of the middle 80% of its filled states, over all its element's atoms, and its marks are the means around their 10% and 90% points. Its count includes its share of the bonds, so a formally empty shell has one too.", "Energies are from the Fermi level, and states are counted down to −12 eV, or −17 for Hf 5d, Ge 4s and Ge 4p. A shell may have gaps between its marks, so its centre is a mean and needn't be a level. Weight in a distant band can pull a mark far out, and the centre too.", "Densities of states are of both spins, and are converged to about 5%, except beside narrow peaks and in dips. Those at the Fermi level are averaged over about 0.1 eV, so beside a steep edge they take in its tail.", "The rest of the states lies in shells that aren't named, such as most elements' outer s, or in no orbital, as between the atoms. Most metals' empty p shells aren't projected on, so their neighbours' counts and shares take in part of that weight.", "These states are calculated without spin–orbit coupling, which would split Hf 5d."], "structure": {"cell": {"a": 3.625, "b": 9.54, "c": 6.476}, "sites": [["Ni", "8f", 0, 0.1292, 0.0551], ["Hf", "4c", 0, 0.4434, 0.25], ["Ge", "4c", 0, 0.7272, 0.25]], "relaxed_in": "r²SCAN", "starting_structure": "a calculated one from the Alexandria database"}, "values": {"filled_shells": {"Ni 3d": {"electrons_per_atom": 8.8, "centre_eV": -2.25, "lower_mark_eV": -3.7, "upper_mark_eV": -1.1}, "Hf 5d": {"electrons_per_atom": 3.1, "centre_eV": -2.87, "lower_mark_eV": -6.6, "upper_mark_eV": -0.7}, "Ge 4s": {"electrons_per_atom": 1.4, "centre_eV": -9.8, "lower_mark_eV": -11.3, "upper_mark_eV": -4.6}, "Ge 4p": {"electrons_per_atom": 3.2, "centre_eV": -4.09, "lower_mark_eV": -6.3, "upper_mark_eV": -1.0}}, "states_at_the_fermi_level_per_eV_per_atom": 0.58, "mean_states_per_eV_per_atom_in_ranges_from_the_fermi_level": {"−1.5 to 0 eV": 0.92, "−0.3 to 0 eV": 0.52, "0 to 0.3 eV": 0.59, "0 to 1.5 eV": 0.5}, "shares_at_the_fermi_level_percent": {"Ni 3d": 50, "Hf 5d": 25, "Ge 4p": 18, "Ge 4s": 1, "the rest": 7}, "states_at_the_fermi_level_per_eV_per_atom_of_its_element": {"Ni 3d": 0.57, "Hf 5d": 0.58, "Ge 4s": 0.015, "Ge 4p": 0.41}}, "ground_state": {"method": "r²SCAN", "program": "our DFT code", "energy_above_hull_meV_per_atom": 69, "magnetic_order": "none"}, "notes_on_the_results": {"notes": ["Within 1.5 eV of the Fermi level the density of states, per eV and atom and averaged over about 0.1 eV, is highest (2.00) at −1.30 eV. Within 1.5 eV of the Fermi level it is lowest (0.25) at +1.05 eV."]}, "run_times": {"this_property": ["Our DFT code, r²SCAN single point with density of states (8 atoms, 726 k-points, 3,610-point k-mesh for the density of states): 36 s on 16 vCPUs (AMD EPYC)."]}}